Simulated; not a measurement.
{"material": "amorphous SiO₂/largely crystalline HfO₂ with an oxide layer of 50% Ga and 50% Zr", "family": "dipole layers between amorphous silica and largely crystalline hafnia", "design": {"dopant": "Zr", "codopant": "Ga", "share": 50}, "added_cations_1e14_per_cm2": {"Ga": 3.63, "Zr": 3.63}, "method": "Learned potentials made this structure. NEP89 quenched the two films, and PET-MAD relaxed them, and then, with every mass set to 25 u, melted the middle of the stack at 5000 K, held it at 3200 K for 4.5 ps, cooled it to 1400 K in 9 ps and then to 100 K, and relaxed it. r²SCAN at 500 eV (PAW, Γ point, dipole correction) then relaxed it for up to 12 steps, towards 0.12 eV/Å. Atoms tagged 0 stayed where the potentials put them, and those tagged 2 moved as one body. The undoped stacks' and crystalline oxides' values were calculated beforehand in the DFT code, with the same PAW files. A threshold shift is the vacuum step of a blank, which is the same stack with a layer of HfO₂, less this stack's.", "check_against_measurements": "This method missed its check: for six elements, differences between mean shifts were 0.32 V off, where 0.25 was allowed and predicting no change gives 0.44. That supports a large change's direction, and not its size. The other quantities are unchecked. No measured shift was compared for Ga. No measured shift was compared for Zr.", "limits": "There is no silicon channel, gate metal or fixed charge, and the layer was put at the interface by hand. The potentials have no explicit long-range electrostatics. PET-MAD's energies favour large dipoles more than r²SCAN's do, so it probably exaggerates differences between layers. The slab's free faces can set its gap. The melt's height is fixed by an assumed volume for each oxide, which the added thickness mostly repeats.", "note": "This is one small glass. Its step scatters from glass to glass by 0.6 to 1.2 V, depending on the layer, so only the mean of many is a prediction. A state's shares are as the DFT code divides it among the atoms, and another division would give other shares.", "zero_of_the_shifts": "The blank only adds HfO₂ to HfO₂, which should shift nothing, yet its vacuum step lies 0.26 ± 0.05 V from that of the stack with no layer, for an unknown cause. So the zero of these shifts is unsure by about that much, and those from the blank were mostly more negative than the measured ones.", "threshold_shift_of_all_cells_V": {"mean": 0.006, "standard_error": 0.062, "cells": 125, "mean_from_the_stack_with_no_layer": 0.278}, "r2SCAN": {"vacuum_step_hafnia_less_silica_eV": -0.48, "slab_gap_eV": 4.136, "highest_filled_state_shares": {"O": 0.93, "Si": 0.0, "Hf": 0.06, "Ga": 0.0, "Zr": 0.0}, "lowest_empty_state_shares": {"O": 0.53, "Si": 0.03, "Hf": 0.25, "Ga": 0.18, "Zr": 0.02}, "threshold_shift_V": -0.948, "largest_force_left_eV_per_angstrom": 0.074, "dopants": {"Ga": {"effective_coordination_number": 4.16, "oxygen_bond_angstrom": 1.879, "share_of_its_oxygens_on_Si": 0.2, "share_of_its_oxygens_on_Hf": 0.8}, "Zr": {"effective_coordination_number": 5.07, "oxygen_bond_angstrom": 2.055, "share_of_its_oxygens_on_Si": 0.35, "share_of_its_oxygens_on_Hf": 0.65}}, "Si_O_Si_bridges": 42, "oxygens_on_one_Si": 12, "O_O_bonds": 0}, "structure_from_the_learned_potentials": {"cell_angstrom": [10.5, 10.5, 29.0], "elements": "O Si Si Si O O O Si O O O Si Si O Si O Si Si Si O Si O O Si O O O Si Si O O O O O Si O O Si O O Si O O O O Si O O Si O O O O Si O Si O O O Si Si O O Si O O O O O O O O O O O O O O O Hf O O O Hf O O O Hf O O Hf O Hf O O O O Hf O O O Hf O O Hf O O Hf Hf Hf O O O Hf O Hf O O O O O Hf Hf Hf Hf O O O Hf Hf O O Hf O O O Hf Hf Hf O Hf O O O O O O Ga O O O O O O O Zr Zr Zr O Ga Ga Ga O Zr O O", "tags": "0011110000011011100100011010011000111010011111001101010011111000110111101221211111121212122121112112222112212112212122121212211112221222112122211111111111111111111111", "positions_angstrom": [[3.377, 3.662, 5.926], [4.443, 4.417, 6.91], [7.242, 6.626, 9.048], [4.497, 2.35, 14.894], [7.131, 8.925, 12.705], [9.74, 6.434, 11.605], [4.053, 10.207, 8.375], [3.452, 9.07, 7.372], [10.32, 10.194, 5.74], [0.429, 7.787, 7.023], [9.6, 4.135, 7.238], [3.947, 1.999, 11.879], [4.947, 10.328, 9.804], [0.727, 4.237, 5.282], [3.424, 9.278, 14.266], [1.902, 3.584, 10.168], [9.688, 7.696, 10.577], [1.226, 7.245, 8.371], [0.24, 4.218, 8.356], [2.226, 10.227, 13.792], [5.361, 7.169, 6.854], [0.87, 9.965, 8.195], [9.397, 2.346, 5.249], [8.557, 9.683, 12.599], [0.9, 1.216, 9.966], [4.699, 8.564, 6.468], [7.96, 2.54, 10.35], [9.644, 3.925, 5.651], [10.428, 0.563, 8.87], [4.178, 9.344, 15.793], [9.002, 0.185, 9.507], [4.219, 6.012, 6.787], [7.773, 5.666, 7.882], [6.551, 6.678, 5.862], [1.256, 2.353, 11.033], [3.556, 5.658, 10.376], [9.878, 4.103, 9.731], [0.819, 9.331, 6.694], [5.342, 1.295, 15.824], [2.749, 7.837, 8.21], [1.814, 3.294, 6.129], [8.43, 7.604, 9.546], [4.354, 3.356, 10.991], [3.124, 4.364, 19.436], [5.264, 7.145, 12.623], [9.066, 5.778, 12.907], [6.019, 4.172, 6.517], [0.948, 5.666, 8.468], [7.813, 0.915, 10.333], [6.425, 0.508, 9.6], [9.992, 1.498, 7.616], [9.534, 8.982, 11.513], [1.41, 1.772, 5.719], [3.39, 4.155, 9.872], [2.364, 9.515, 6.244], [7.235, 5.285, 6.372], [2.347, 2.025, 12.146], [10.351, 2.679, 11.78], [0.565, 7.802, 9.754], [9.132, 3.443, 10.987], [5.588, 8.69, 12.292], [4.112, 3.984, 8.435], [5.928, 7.349, 8.382], [10.37, 1.303, 6.035], [5.256, 8.98, 10.696], [6.842, 6.259, 18.296], [1.483, 3.366, 7.727], [8.061, 0.594, 11.91], [4.163, 0.804, 10.823], [6.824, 5.725, 10.311], [4.617, 9.575, 13.208], [8.346, 4.826, 5.256], [1.788, 5.75, 16.383], [3.396, 5.33, 21.934], [10.395, 0.079, 21.93], [5.182, 3.224, 17.994], [6.894, 7.858, 21.743], [5.05, 6.404, 15.9], [2.828, 7.768, 14.36], [3.279, 7.973, 19.576], [1.427, 6.685, 19.906], [1.631, 1.488, 20.034], [5.624, 4.167, 20.246], [10.396, 3.856, 23.319], [1.876, 9.315, 20.029], [8.644, 2.563, 23.691], [3.486, 6.38, 18.184], [1.645, 1.193, 22.213], [5.724, 4.532, 13.011], [5.144, 7.815, 23.699], [3.396, 3.855, 23.316], [8.764, 6.744, 19.958], [5.147, 1.192, 22.213], [0.26, 1.788, 14.392], [10.19, 9.094, 18.498], [2.964, 2.502, 15.324], [3.394, 2.604, 21.73], [8.516, 10.416, 18.456], [5.129, 1.386, 20.089], [1.649, 5.003, 23.75], [3.395, 0.077, 21.927], [8.645, 6.448, 22.23], [1.644, 2.562, 23.684], [8.592, 4.25, 12.328], [9.244, 3.093, 14.421], [8.646, 10.259, 23.747], [10.396, 5.332, 21.938], [6.693, 2.617, 19.631], [10.394, 9.112, 23.326], [1.468, 10.204, 18.302], [7.025, 9.214, 17.638], [5.145, 2.561, 23.685], [10.388, 2.608, 21.732], [6.827, 2.831, 16.522], [5.146, 5.002, 23.749], [6.741, 8.004, 19.432], [10.386, 7.859, 21.744], [8.643, 7.816, 23.705], [7.83, 3.722, 18.23], [6.894, 2.606, 21.731], [7.796, 4.4, 15.432], [8.645, 1.196, 22.216], [5.181, 10.343, 17.337], [5.148, 6.444, 22.227], [6.897, 3.855, 23.318], [8.086, 9.393, 19.999], [4.665, 1.979, 13.306], [9.869, 6.2, 17.358], [1.273, 2.133, 16.215], [3.395, 9.111, 23.322], [6.897, 5.331, 21.935], [1.646, 10.258, 23.744], [10.433, 2.524, 19.531], [5.144, 10.258, 23.745], [1.643, 7.816, 23.697], [8.647, 5.004, 23.751], [5.104, 5.202, 18.705], [1.594, 5.186, 18.42], [6.896, 9.11, 23.325], [1.608, 3.084, 18.001], [1.646, 6.445, 22.227], [6.896, 0.078, 21.93], [3.393, 7.856, 21.742], [10.303, 4.463, 19.257], [5.085, 6.805, 20.139], [5.347, 3.676, 15.324], [6.874, 1.212, 17.948], [0.55, 10.435, 14.426], [9.427, 9.794, 13.938], [2.466, 8.551, 17.672], [1.126, 0.1, 16.217], [3.369, 0.774, 17.999], [8.089, 1.852, 15.32], [10.362, 3.632, 16.01], [8.61, 1.588, 20.007], [5.259, 5.548, 11.466], [3.284, 7.251, 16.234], [3.465, 2.389, 19.404], [4.918, 9.069, 18.989], [10.346, 7.837, 19.833], [0.02, 5.504, 15.836], [8.631, 5.444, 18.501], [10.258, 1.174, 18.026], [6.294, 5.514, 14.6], [7.836, 6.475, 13.61], [10.154, 5.296, 14.03]]}, "structure_after_r2SCAN": {"cell_angstrom": [10.5, 10.5, 29.0], "elements": "O Si Si Si O O O Si O O O Si Si O Si O Si Si Si O Si O O Si O O O Si Si O O O O O Si O O Si O O Si O O O O Si O O Si O O O O Si O Si O O O Si Si O O Si O O O O O O O O O O O O O O O Hf O O O Hf O O O Hf O O Hf O Hf O O O O Hf O O O Hf O O Hf O O Hf Hf Hf O O O Hf O Hf O O O O O Hf Hf Hf Hf O O O Hf Hf O O Hf O O O Hf Hf Hf O Hf O O O O O O Ga O O O O O O O Zr Zr Zr O Ga Ga Ga O Zr O O", "tags": "0011110000011011100100011010011000111010011111001101010011111000110111101221211111121212122121112112222112212112212122121212211112221222112122211111111111111111111111", "positions_angstrom": [[3.377, 3.662, 5.926], [4.443, 4.417, 6.91], [7.228, 6.615, 9.052], [4.353, 2.29, 14.862], [7.032, 8.914, 12.622], [9.654, 6.401, 11.583], [4.053, 10.207, 8.375], [3.452, 9.07, 7.372], [10.32, 10.194, 5.74], [0.429, 7.787, 7.023], [9.6, 4.135, 7.238], [3.892, 2.014, 11.851], [4.916, 10.326, 9.8], [0.727, 4.237, 5.282], [3.29, 9.208, 14.207], [1.842, 3.611, 10.151], [9.656, 7.678, 10.573], [1.226, 7.245, 8.371], [0.24, 4.218, 8.356], [2.096, 10.15, 13.698], [5.361, 7.169, 6.854], [0.87, 9.965, 8.195], [9.397, 2.346, 5.249], [8.471, 9.643, 12.579], [0.885, 1.226, 9.964], [4.699, 8.564, 6.468], [7.936, 2.495, 10.269], [9.644, 3.925, 5.651], [10.428, 0.563, 8.87], [4.003, 9.256, 15.742], [9.003, 0.151, 9.486], [4.219, 6.012, 6.787], [7.773, 5.666, 7.882], [6.551, 6.678, 5.862], [1.207, 2.378, 11.024], [3.503, 5.682, 10.323], [9.833, 4.121, 9.703], [0.819, 9.331, 6.694], [5.174, 1.209, 15.773], [2.749, 7.837, 8.21], [1.814, 3.294, 6.129], [8.404, 7.609, 9.535], [4.284, 3.377, 10.976], [2.958, 4.231, 19.354], [5.145, 7.148, 12.601], [8.937, 5.718, 12.852], [6.019, 4.172, 6.517], [0.948, 5.666, 8.468], [7.804, 0.874, 10.302], [6.416, 0.442, 9.592], [9.992, 1.498, 7.616], [9.49, 8.955, 11.519], [1.41, 1.772, 5.719], [3.339, 4.172, 9.848], [2.364, 9.515, 6.244], [7.235, 5.285, 6.372], [2.295, 2.038, 12.127], [10.288, 2.697, 11.742], [0.538, 7.786, 9.753], [9.066, 3.431, 10.925], [5.477, 8.686, 12.272], [4.112, 3.984, 8.435], [5.928, 7.349, 8.382], [10.37, 1.303, 6.035], [5.14, 8.971, 10.682], [6.677, 6.082, 18.216], [1.483, 3.366, 7.727], [8.047, 0.578, 11.886], [4.145, 0.843, 10.784], [6.786, 5.719, 10.307], [4.521, 9.566, 13.202], [8.346, 4.826, 5.256], [1.612, 5.638, 16.292], [3.22, 5.169, 21.844], [10.219, -0.082, 21.841], [5.046, 3.082, 17.923], [6.719, 7.697, 21.654], [4.908, 6.364, 15.837], [2.694, 7.694, 14.272], [3.112, 7.827, 19.49], [1.252, 6.538, 19.813], [1.451, 1.336, 19.941], [5.444, 4.001, 20.172], [10.22, 3.695, 23.23], [1.716, 9.17, 19.952], [8.468, 2.402, 23.601], [3.304, 6.234, 18.083], [1.47, 1.032, 22.124], [5.596, 4.523, 12.979], [4.969, 7.654, 23.61], [3.22, 3.694, 23.227], [8.589, 6.582, 19.876], [4.971, 1.031, 22.124], [0.108, 1.685, 14.303], [10.038, 8.953, 18.421], [2.807, 2.432, 15.242], [3.218, 2.443, 21.64], [8.356, 10.254, 18.375], [4.958, 1.228, 19.989], [1.473, 4.842, 23.661], [3.22, -0.084, 21.838], [8.47, 6.287, 22.141], [1.469, 2.401, 23.595], [8.455, 4.213, 12.237], [9.098, 2.992, 14.346], [8.47, 10.098, 23.658], [10.22, 5.171, 21.848], [6.52, 2.46, 19.556], [10.219, 8.951, 23.236], [1.313, 10.076, 18.241], [6.867, 9.059, 17.563], [4.97, 2.4, 23.596], [10.212, 2.447, 21.643], [6.692, 2.708, 16.459], [4.97, 4.841, 23.66], [6.572, 7.844, 19.336], [10.211, 7.698, 21.655], [8.467, 7.655, 23.616], [7.71, 3.549, 18.167], [6.718, 2.445, 21.641], [7.668, 4.305, 15.392], [8.469, 1.034, 22.126], [5.026, 10.235, 17.285], [4.972, 6.283, 22.138], [6.721, 3.694, 23.229], [7.939, 9.213, 19.908], [4.6, 1.958, 13.276], [9.709, 6.064, 17.308], [1.116, 2.022, 16.143], [3.22, 8.95, 23.233], [6.722, 5.17, 21.846], [1.471, 10.097, 23.655], [10.25, 2.374, 19.446], [4.969, 10.096, 23.656], [1.467, 7.655, 23.608], [8.472, 4.843, 23.662], [4.908, 5.05, 18.644], [1.426, 5.044, 18.323], [6.72, 8.949, 23.236], [1.457, 2.955, 17.922], [1.47, 6.284, 22.138], [6.721, -0.084, 21.841], [3.217, 7.694, 21.653], [10.144, 4.311, 19.176], [4.91, 6.652, 20.045], [5.206, 3.613, 15.3], [6.717, 1.064, 17.858], [0.43, 10.338, 14.36], [9.284, 9.696, 13.954], [2.296, 8.42, 17.593], [1.008, -0.011, 16.139], [3.207, 0.64, 17.932], [7.924, 1.754, 15.204], [10.207, 3.518, 15.937], [8.44, 1.412, 19.92], [5.188, 5.57, 11.446], [3.106, 7.148, 16.156], [3.289, 2.253, 19.343], [4.749, 8.918, 18.897], [10.166, 7.683, 19.747], [-0.158, 5.393, 15.77], [8.466, 5.285, 18.43], [10.096, 1.038, 17.926], [6.174, 5.448, 14.6], [7.7, 6.406, 13.549], [10.007, 5.197, 13.967]]}, "run_times": ["melt and quench of 2 cells with the learned potential PET-MAD, 64 runs (166 atoms): 2,154 to 4,766 s each on 4 vCPUs (AMD EPYC, Intel Xeon).", "r²SCAN relaxation, 128 runs (166 atoms): 99 to 749 s each on 16 vCPUs (AMD EPYC, Intel Xeon).", "HSE06 single point, 4 runs (166 atoms): 464 to 892 s each on 16 vCPUs (AMD EPYC, Intel Xeon)."]}